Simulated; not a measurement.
{"formula": "CsDySiS4", "space_group": "P2_12_12_1", "property": "orbital make-up of the electronic states", "method": {"name": "r²SCAN+rVV10, with Löwdin's projections of the states", "program": "our DFT code", "known_error": "In our tests on 61 crystals, our DFT code and VASP agreed within 0.05 eV on a centre and 1 point on a share nine times in ten, but another choice of orbitals often changes a share by 10 to 60% of itself, and typically moves a centre by 0.1 eV, or by 0.3 for an early metal's d and 0.7 for a metal's p."}, "notes": ["Our DFT code projects the states on free atoms' orbitals, made orthogonal by Löwdin's method, and our own script averages over energy, so counts and shares are approximate.", "A shell's centre is the mean energy of the middle 80% of its filled states, over all its element's atoms, and its marks are the means around their 10% and 90% points. Its count includes its share of the bonds, so a formally empty shell has one too.", "Energies are from the valence-band top, and states are counted down to −17 eV. A shell may have gaps between its marks, so its centre is a mean and needn't be a level. Weight in a distant band can pull a mark far out, and the centre too.", "The shares of the highest filled and the lowest empty state are means over any states that are degenerate with them. Those within 0.3 eV can differ, since a flatter band nearby can outweigh that state.", "The rest of the states lies in shells that aren't named, such as most elements' outer s, or in no orbital, as between the atoms. Most metals' empty p shells aren't projected on, so their neighbours' counts and shares take in part of that weight.", "The empty d shell of Cs isn't projected on, so the other atoms' shares take in part of that weight.", "The d shell of Dy is wide enough to take in part of the neighbours' states, so its weight in the filled states can be too high.", "These states are calculated without spin–orbit coupling, which would split Cs 5p.", "The remaining notes are on the crystal's structure and ground state.", "Dy is calculated as trivalent, with its 4f electrons held in the core, so their moment and levels are left out. Its PAW file is pslibrary's, regenerated with an added f projector that was set by agreement with VASP.", "The gap in r²SCAN+rVV10 is usually too narrow, but the 4f levels that are left out, above all Pr's and Tb's, can really lie inside a wide gap, and make the real one narrower still."], "structure": {"cell": {"a": 6.3, "b": 6.656, "c": 17.561}, "sites": [["Cs", "4a", -0.0009, 0.0102, 0.0313], ["Dy", "4a", 0.2074, 0.5178, 0.7281], ["Si", "4a", 0.21, 0.0201, 0.3332], ["S", "4a", 0.0556, 0.5155, 0.0949], ["S", "4a", 0.0657, 0.7471, 0.8539], ["S", "4a", 0.1036, 0.2458, 0.8449], ["S", "4a", 0.109, 0.0742, 0.22]], "relaxed_in": "r²SCAN+rVV10", "starting_structure": "a measured one from the Crystallography Open Database"}, "values": {"filled_shells": {"Cs 5p": {"electrons_per_atom": 6.0, "centre_eV": -7.34, "lower_mark_eV": -7.5, "upper_mark_eV": -6.9}, "Dy 5d": {"electrons_per_atom": 1.7, "centre_eV": null, "lower_mark_eV": null, "upper_mark_eV": -0.7}, "Si 3p": {"electrons_per_atom": 2.2, "centre_eV": null, "lower_mark_eV": null, "upper_mark_eV": -2.7}, "S 3p": {"electrons_per_atom": 4.8, "centre_eV": -1.79, "lower_mark_eV": -4.4, "upper_mark_eV": -0.4}}, "shares_within_0.3_eV_of_the_valence_band_top_percent": {"S 3p": 94, "Dy 5d": 3, "the rest": 3}, "shares_within_0.3_eV_of_the_conduction_band_bottom_percent": {"Dy 5d": 65, "S 3p": 12, "Si 3p": 3, "the rest": 21}, "shares_of_the_highest_filled_state_percent": {"S 3p": 96, "Dy 5d": 2, "the rest": 2}, "shares_of_the_lowest_empty_state_percent": {"Dy 5d": 63, "S 3p": 13, "Si 3p": 3, "the rest": 20}}, "ground_state": {"method": "r²SCAN+rVV10", "program": "our DFT code", "energy_above_hull_meV_per_atom": 0, "magnetic_order_without_4f_moments": "none"}, "notes_on_the_results": {"notes": ["Part of Dy 5d lies far down, among the s bands, which pull its lower mark down to −11.8 eV, and can pull its centre too, which comes out at −3.17 eV, so neither is given as a value.", "Part of Si 3p lies far down, among the s bands, which pull its lower mark down to −12.0 eV, and can pull its centre too, which comes out at −6.49 eV, so neither is given as a value.", "The highest energy at which Cs 5p holds most of the states is −7.15 eV, and the next band begins 0.85 eV above that.", "The remaining notes are on the crystal's structure and ground state.", "An estimate puts this formula's other structure higher. It rests on a stored DFT result in our DFT code's r²SCAN, shifted by a fit to the scale of our DFT code's r²SCAN+rVV10. Only the shift depends on a structure that a learned potential relaxed."]}, "run_times": {"this_property": ["Our DFT code, r²SCAN+rVV10 single point with density of states (28 atoms, 48 k-points, 324-point k-mesh for the density of states): 2.3 min on 16 vCPUs (AMD EPYC)."]}}